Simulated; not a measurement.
{"material": "P6₃mc MoN(10-10) on Pm-3m YPd₃(100)", "family": "joints between two conductors", "design": {"substrate": "YPd3", "film": "MoN", "fit": 1}, "method": "One abrupt interface between two stoichiometric slabs in vacuum, at 0 K, with the film strained to the substrate. Indices are on the axes of each space group's standard setting. Each crystal was relaxed beforehand in r²SCAN+rVV10 in VASP. The learned potential PET-MAD ranked its faces and endings, and with D3 chose the arrangement, and but for magnetic metals and some other magnets set the film's thinning and inner displacements and each slab's far face, which DFT holds as they are. r²SCAN+rVV10 in our DFT code (PAW, 480 eV, dipole correction) relaxed up to 6 Å on each side of the interface, and the same atoms of each slab alone, for up to three pairs of endings. The values are those of the pair with the highest work of separation less the cost of its two cuts, which is the potential's less what the bare slabs gain in DFT.", "check_against_measurements": {"summary": "The works were compared with published values for 30 pairs. The 6 pairs of solid elements, whose values rest on estimated surface energies, were 0.27 J/m² off (root mean square), but the 24 of a metal on a carbide, nitride or boride, mostly measured as liquid drops and then raised by 28% (the median by which the solid metals' calculated surface energies exceed their liquids' measured surface tensions), were 1.3 J/m² too high on average, and their differences hardly beat predicting none (1.15 against 1.26 J/m²). The work functions of 41 faces, nearly all of elements, were 0.31 eV off, and 0.11 eV too low on average. Works between other compounds, and the distance, are unchecked. About a fifth of the library was added after this comparison: most of its magnets, ordered alloys and semimetals, every crystal of over 24 atoms, and those with Pr, Nd or a noble gas.", "properties": {"work of separation": {"bar": "missed, with an error in a change of 1.18 J/m², against a bar of 0.45 and 1.44 for predicting no change", "least_change_taken_as_resolved": "1.45 J/m²"}, "contact potential": {"bar": "missed, with an error in a change of 0.41 eV, against a bar of 0.30 and 0.82 for predicting no change", "least_change_taken_as_resolved": "0.45 eV"}}}, "warnings": ["Nothing tests how far the two crystals would react in time, or whether this interface could be grown. Other faces, endings or oxygen contents can give very different values."], "substrate": {"formula": "YPd3", "space_group": "Pm-3m", "lattice_lengths_A": [4.083, 4.083, 4.083], "face": "(100)", "cells_in_the_ending": 1, "outer_planes_before_relaxing": "Pd₂, YPd at 2.0 Å", "on_the_relaxed_bare_face": "each element's outermost atom lies at a depth of 0.0 Å for Pd and 2.0 Å for Y", "bare_work_function_eV": 4.83}, "film": {"formula": "MoN", "space_group": "P6_3mc", "lattice_lengths_A": [5.733, 5.733, 5.637], "face": "(10-10)", "cells_in_the_ending": 1, "outer_planes_before_relaxing": "N₂, Mo₄ at 0.8 Å, N₂ at 1.7 Å, N₂ at 2.5 Å", "on_the_relaxed_bare_face": "each element's outermost atom lies at a depth of 0.0 Å for N and 0.7 Å for Mo", "note": "The lattice lengths are the unstrained crystal's, and the bare levels the strained film's.", "bare_work_function_eV": 4.28}, "fit": "1 cell of MoN(10-10) on 2 of YPd₃(100), with [1-210] along [011], in 33.3 Å² and 72 atoms; the film is strained by +2.4% and +0.7% in the plane and −0.9% along its normal", "values": {"work_of_separation_J_per_m2": 3.05, "shortest_distance_across_A": 1.98, "contact_potential_eV": -0.55}, "standard_errors": {"work_of_separation_J_per_m2": 0.07, "contact_potential_eV": 0.59, "shortest_distance_across_A": 0.06}, "definitions": {"work_of_separation_J_per_m2": "The energy to part the interface into two relaxed slabs, with the film still strained.", "shortest_distance_across_A": "The shortest distance between an atom of the substrate and one of the film.", "contact_potential_eV": "The film's work function less the substrate's, on the bare faces that join.", "standard_errors": "Rough allowances for tied endings, a field in a slab, charge in r²SCAN's bands or a semimetal's gap on the k-mesh. They aren't statistical, and leave out the method's own error."}, "search": ["the learned potential PET-MAD, with D3's dispersion, relaxed 32 placings of 4 pairs of endings, and has a work of separation of 3.16 J/m² for this one", "YPd₃ ends, before relaxing and in one cell of its face, in Pd₂, YPd at 2.0 Å", "MoN ends, before relaxing and in one cell of its face, in N₂, Mo₄ at 0.8 Å, N₂ at 1.7 Å, N₂ at 2.5 Å"], "other_endings": ["in the same DFT with YPd₃ ending in YPd, Pd₂ at 2.0 Å, which ranks 0.08 J/m² behind: contact potential +0.62 eV and work of separation 2.94 J/m², with a bare work function of 3.66 eV for YPd₃ and N–Pd nearest across (its joined cell's furthest atom, of N, moved 0.27 Å)", "in the same DFT with YPd₃ ending in YPd, Pd₂ at 2.0 Å and MoN ending in another arrangement of the same planes, which ranks 0.08 J/m² behind: contact potential +0.63 eV and work of separation 2.92 J/m², with a bare work function of 3.66 eV for YPd₃, a bare work function of 4.28 eV for MoN and N–Pd nearest across (its joined cell's furthest atom, of Mo, moved 0.30 Å)", "another pair of endings ties with the first, in this ranking or in the potential's alone, so its values could have come first"], "bonding": "shortest distance across 1.98 Å (N–Pd, the film's atom first); contacts within 1.17 times their covalent radii and 0.7 Å of both atoms' shortest: N–Pd 6.0 per nm² at 1.98 Å, Mo–Pd 24.0 per nm² at 2.90–3.05 Å", "structure": {"cell_A": [[4.083, 4.083, 0.0], [-4.083, 4.083, 0.0], [0.0, 0.0, 40.32]], "symbols": "Y Pd Pd Pd Y Pd Pd Pd Y Pd Pd Pd Y Pd Pd Pd Y Pd Pd Pd Y Pd Pd Pd N N Mo Mo Mo Mo N N N N Mo Mo Mo Mo N N N N Mo Mo Mo Mo N N N N Mo Mo Mo Mo N N N N Mo Mo Mo Mo N N N N Mo Mo Mo Mo N N", "substrate_atoms": 24, "positions_from_the_learned_potential_A": [[0.0, 0.0, 7.44], [2.04, 2.04, 7.68], [-0.0, 2.04, 9.52], [-2.04, 4.08, 9.52], [4.08, 4.08, 11.59], [2.04, 2.04, 11.59], [0.0, 2.04, 13.6], [-2.04, 4.08, 13.63], [3.99, 4.14, 15.67], [-2.02, 6.1, 15.6], [-0.18, 1.97, 17.93], [-2.07, 4.21, 17.53], [0.0, 4.09, 7.44], [2.04, 6.12, 7.68], [-0.0, 6.13, 9.52], [2.04, 4.08, 9.52], [-0.0, 4.08, 11.59], [-2.04, 2.04, 11.59], [-0.0, 6.12, 13.63], [2.03, 4.08, 13.6], [0.06, 3.99, 15.67], [2.02, 6.14, 15.6], [0.12, 6.1, 17.53], [1.96, 3.91, 17.93], [0.9, 2.96, 32.88], [2.95, 5.0, 32.88], [-1.03, 2.85, 32.19], [0.95, 4.96, 32.09], [2.84, 3.06, 32.19], [0.87, 0.97, 32.09], [-1.14, 5.0, 31.73], [0.9, 7.04, 31.73], [1.98, 3.92, 30.6], [-0.17, 2.0, 30.59], [-0.02, 8.11, 29.84], [-2.21, 5.93, 29.83], [-0.06, 4.07, 29.83], [1.84, 5.98, 29.84], [-0.18, 6.09, 29.03], [-2.09, 3.91, 29.03], [2.95, 5.0, 28.21], [0.91, 2.96, 28.19], [0.93, 5.02, 27.5], [-1.16, 2.95, 27.25], [0.88, 0.91, 27.49], [2.97, 2.98, 27.25], [0.91, 7.05, 26.55], [-1.13, 5.0, 26.57], [-0.03, 1.85, 25.73], [1.85, 4.08, 25.72], [-2.04, 6.12, 24.92], [-0.19, 7.97, 24.9], [2.04, 6.12, 24.9], [-0.2, 3.89, 24.92], [-2.23, 4.07, 24.12], [-0.02, 5.94, 24.11], [0.94, 2.92, 23.27], [2.92, 5.02, 23.27], [-1.1, 3.01, 22.53], [0.9, 4.92, 22.37], [-1.08, 7.06, 22.53], [0.84, 0.9, 22.37], [-1.17, 5.03, 21.71], [0.94, 7.0, 21.71], [1.97, 3.88, 20.81], [-0.2, 1.97, 20.81], [-0.01, 8.1, 20.09], [-2.26, 5.89, 20.03], [-0.06, 4.08, 20.09], [1.81, 5.91, 20.03], [-0.23, 6.09, 19.5], [-2.08, 3.85, 19.5]], "relaxed_positions_A": [[0.0, 0.0, 7.44], [2.04, 2.04, 7.68], [-0.0, 2.04, 9.52], [-2.04, 4.08, 9.52], [4.08, 4.08, 11.59], [2.04, 2.04, 11.59], [-0.0, 2.04, 13.61], [-2.05, 4.08, 13.63], [4.0, 4.15, 15.65], [-2.02, 6.1, 15.61], [-0.15, 1.99, 17.91], [-2.07, 4.17, 17.55], [0.0, 4.09, 7.44], [2.04, 6.12, 7.68], [-0.0, 6.13, 9.52], [2.04, 4.08, 9.52], [-0.0, 4.08, 11.59], [-2.04, 2.04, 11.59], [-0.01, 6.12, 13.63], [2.04, 4.08, 13.6], [0.06, 4.0, 15.66], [2.01, 6.15, 15.61], [0.08, 6.1, 17.55], [1.99, 3.93, 17.91], [0.89, 2.95, 32.91], [2.94, 4.99, 32.91], [-1.04, 2.84, 32.22], [0.94, 4.95, 32.11], [2.83, 3.05, 32.22], [0.86, 0.95, 32.12], [-1.15, 4.99, 31.76], [0.9, 7.03, 31.76], [1.97, 3.91, 30.62], [-0.18, 1.99, 30.62], [-0.03, 8.1, 29.87], [-2.22, 5.92, 29.86], [-0.07, 4.06, 29.86], [1.83, 5.96, 29.87], [-0.19, 6.08, 29.06], [-2.1, 3.9, 29.06], [2.94, 4.99, 28.23], [0.9, 2.95, 28.22], [0.92, 5.0, 27.52], [-1.17, 2.94, 27.28], [0.87, 0.9, 27.52], [2.96, 2.97, 27.27], [0.9, 7.04, 26.57], [-1.14, 4.99, 26.6], [-0.04, 1.84, 25.76], [1.84, 4.07, 25.75], [-2.05, 6.11, 24.95], [-0.2, 7.96, 24.93], [2.03, 6.11, 24.92], [-0.21, 3.87, 24.94], [-2.24, 4.07, 24.14], [-0.02, 5.92, 24.14], [0.91, 2.95, 23.31], [2.96, 4.99, 23.3], [-1.12, 2.94, 22.57], [0.92, 5.02, 22.38], [-1.15, 7.04, 22.56], [0.94, 0.93, 22.38], [-1.12, 4.99, 21.72], [0.91, 7.04, 21.72], [1.99, 3.89, 20.84], [-0.19, 2.0, 20.84], [0.01, 8.15, 20.11], [-2.26, 5.91, 20.03], [-0.01, 4.1, 20.1], [1.82, 5.91, 20.03], [-0.21, 6.1, 19.5], [-2.07, 3.87, 19.5]], "largest_force_eV_per_A": 0.079}, "run_times": ["structure search with the learned potential PET-MAD and D3 (72 atoms): 192 s on 16 vCPUs (AMD EPYC).", "r²SCAN+rVV10 relaxation of a slab in our DFT code, 7 runs (24 to 72 atoms): 22 to 342 s each on 16 vCPUs (AMD EPYC, Intel Xeon).", "r²SCAN+rVV10 single point of a slab in our DFT code, 7 runs (24 to 72 atoms): 25 to 172 s each on 16 vCPUs (AMD EPYC, Intel Xeon)."]}